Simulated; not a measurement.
{"formula": "CaPd3Ge2", "space_group": "C2/m", "property": "orbital make-up of the electronic states", "method": {"name": "r²SCAN, with Löwdin's projections of the states", "program": "our DFT code", "known_error": "In our tests on 61 crystals, our DFT code and VASP agreed within 0.05 eV on a centre and 1 point on a share nine times in ten, but another choice of orbitals often changes a share by 10 to 60% of itself, and typically moves a centre by 0.1 eV, or by 0.3 for an early metal's d and 0.7 for a metal's p."}, "notes": ["Our DFT code projects the states on free atoms' orbitals, made orthogonal by Löwdin's method, and our own script averages over energy, so counts and shares are approximate.", "A shell's centre is the mean energy of the middle 80% of its filled states, over all its element's atoms, and its marks are the means around their 10% and 90% points. Its count includes its share of the bonds, so a formally empty shell has one too.", "Energies are from the Fermi level, and states are counted down to −12 eV, or −17 for Ge 4s and Ge 4p. A shell may have gaps between its marks, so its centre is a mean and needn't be a level. Weight in a distant band can pull a mark far out, and the centre too.", "Densities of states are of both spins, and are converged to about 5%, except beside narrow peaks and in dips. Those at the Fermi level are averaged over about 0.1 eV, so beside a steep edge they take in its tail.", "The rest of the states lies in shells that aren't named, such as most elements' outer s, or in no orbital, as between the atoms. Most metals' empty p shells aren't projected on, so their neighbours' counts and shares take in part of that weight.", "The empty d shell of Ca is projected on for the shares, and not for the counts.", "The d shell of Ca is wide enough to take in part of the neighbours' states, so its weight at the Fermi level can be too high."], "values": {"filled_shells": {"Pd 4d": {"electrons_per_atom": 9.3, "centre_eV": -3.41, "lower_mark_eV": -5.1, "upper_mark_eV": -1.8}, "Ge 4s": {"electrons_per_atom": 1.5, "centre_eV": -8.89, "lower_mark_eV": -10.5, "upper_mark_eV": -2.5}, "Ge 4p": {"electrons_per_atom": 3.0, "centre_eV": -3.29, "lower_mark_eV": -5.6, "upper_mark_eV": -0.5}}, "states_at_the_fermi_level_per_eV_per_atom": 0.42, "mean_states_per_eV_per_atom_in_ranges_from_the_fermi_level": {"−1.5 to 0 eV": 0.45, "−0.3 to 0 eV": 0.45, "0 to 0.3 eV": 0.39, "0 to 1.5 eV": 0.36}, "shares_at_the_fermi_level_percent": {"Ge 4p": 42, "Pd 4d": 33, "Ca 3d": 12, "Ge 4s": 4, "the rest": 9}, "states_at_the_fermi_level_per_eV_per_atom_of_its_element": {"Ca 3d": 0.3, "Pd 4d": 0.28, "Ge 4s": 0.046, "Ge 4p": 0.53}}, "structure": {"cell": {"a": 16.616, "b": 4.022, "c": 10.019, "beta": 107.47}, "sites": [["Ca", "2a", 0, 0, 0], ["Ca", "4i", 0.1583, 0, 0.7008], ["Pd", "2d", 0, 0.5, 0.5], ["Pd", "4i", 0.0392, 0, 0.3281], ["Pd", "4i", 0.2168, 0, 0.3939], ["Pd", "4i", 0.3206, 0, 0.0356], ["Pd", "4i", 0.3787, 0, 0.799], ["Ge", "4i", 0.1964, 0, 0.1304], ["Ge", "4i", 0.3621, 0, 0.5454], ["Ge", "4i", 0.4602, 0, 0.2202]], "relaxed_in": "r²SCAN", "starting_structure": "a calculated one from the Alexandria database"}, "ground_state": {"method": "r²SCAN", "program": "our DFT code", "energy_above_hull_meV_per_atom": 8, "magnetic_order": "none"}, "notes_on_the_results": {"notes": ["Within 1.5 eV of the Fermi level the density of states, per eV and atom and averaged over about 0.1 eV, is highest (0.58) at the lower end of that range. Within 1.5 eV of the Fermi level it is lowest (0.27) at +1.45 eV."]}, "run_times": {"this_property": ["Our DFT code, r²SCAN single point with density of states, 2 runs (18 atoms, 324 k-points, 2,023-point k-mesh for the density of states): 2.0 to 2.4 min each on 16 vCPUs (AMD EPYC).", "Of these, the runs added for the analysis of the shells (methods run: r²SCAN) used 39 vCPU-minutes.", "Of these, the runs added for the analysis of the Fermi level (methods run: r²SCAN) used 33 vCPU-minutes.", "A calculation may also rest on runs that weren't added for it."]}}